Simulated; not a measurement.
{"conductor": "Ag (fcc)", "space_group": "Fm-3m (225)", "shape": "a free-standing (111) film", "atoms_in_the_bare_cut's_repeat": "Ag6", "nominal_thickness_nm_at_r²SCAN's_lattice": 1.42, "series": ["The (111) films of Ag (fcc)"], "about": "The ballistic conductance counts the channels that are open along the current, with the atoms at rest. It's the most that this perfect periodic structure could pass, with ideal contacts, and isn't a resistivity: a real line conducts far less once it's longer than a mean free path, and roughness can scatter its surface's states most.", "method": "Plane-wave PAW DFT in VASP, in r²SCAN, PBEsol, RPBE and PBEsol+SOC, at 450 eV, with the datasets Ag, about 15 Å of vacuum and no dipole correction. The structure is r²SCAN's, and in PBEsol and RPBE it's scaled evenly to that method's own bulk volume, without being relaxed again. PBEsol+SOC adds spin–orbit coupling to PBEsol's converged potential, without further self-consistency. The self-consistent run, which gives the work function, has a Gaussian smearing of 0.06 eV, and k-points that span 96 Å or more. In its fixed potential we took the bands and their slopes at 1200 k-points in r²SCAN, on a mesh that is 4 times as fine near the Fermi level. Our own script then continued each level linearly across its cell of that mesh, found the chemical potential at 300 K, and averaged the number of open channels over the electrons' energies. The bulk's values are calculated likewise, along the same direction. The nominal thickness is that of a layer that holds the conductor's atoms at the bulk's mean volume for an atom. The excess energy is at 0 K, over as much of the bulk crystal as its atoms make. 1 fΩ m² is 10⁻¹⁵ Ω m², and one quantum is 77.5 µS.", "structure_found_by": "It's a flat cut through the crystal. It keeps r²SCAN's bulk lattice along its plane, in the shortest repeat. PBEsol relaxed all its atoms, both as cut and from a shaken start with no symmetry. The shaken one ended no lower, to within 4 meV, so r²SCAN then relaxed the other. Longer repeats and other packings weren't searched, so it needn't be the lowest form, and a real film might reconstruct or break up. r²SCAN's relaxation has 0.1 eV of smearing, and k-points that span 40 Å or more. With those it also tried a start with parallel moments and one with mixed signs. No moment of 0.1 μB stayed that lowers the cell by 3 meV, so the final runs start with no spin.", "tests": "Our sums gave free electrons' exact conductance within 1% in one, two and three dimensions, but they can miscount at a node or a small gap, usually upwards, unless the mesh there is very fine. Several metals' bulk conductances are within about 1% of those that a second code, our DFT code, gave by another method, and CoSi's and CuAl2's within 3%. A finer mesh moved most tested bulks' by at most about 1%. In seven films, of Cu, Ru, Mo, NiAl, MoP, CoSi and NbAs, a cutoff of 600 eV, 5 Å more vacuum, denser k-points or a finer mesh for the bands moved r²SCAN's conductance by at most 1.1%, its excess energy by 0.4% and its work function by 0.03 eV (0.7%). ", "lab_check": "The conductance hasn't been checked against measurements. The work functions missed our check, on 24 clean faces of ten elements, in films of 1.5 nm or more, against Derry, Kern and Worth's recommended values (as arXiv:1902.07811 quotes them). On average r²SCAN's were 0.28 eV (5.9%) off, PBEsol's 0.20 eV (4.2%) and RPBE's 0.41 eV (8.7%), mostly too low, where our mark was 5%. Their changes between faces were 38 to 43% off, against a mark of 35%, though about 89% had the right sign.", "results": {"r²SCAN": {"ballistic_conductance_along": {"[10-1]": {"in_quanta_of_2e2_over_h_per_nm_of_width": 16.7, "per_area_of_the_cross_section_per_fOhm_m2": 0.912, "the_bulk's_per_fOhm_m2": 0.907, "over_the_bulk's": 1.01, "quanta_with_the_chemical_potential_shifted_by_eV": {"-0.2": 16.5, "-0.1": 16.8, "+0.1": 16.8, "+0.2": 17.0}, "conductivity_over_the_bulk's_if_all_states_had_one_lifetime": 0.966}, "[1-21]": {"in_quanta_of_2e2_over_h_per_nm_of_width": 15.8, "per_area_of_the_cross_section_per_fOhm_m2": 0.858, "the_bulk's_per_fOhm_m2": 0.868, "over_the_bulk's": 0.989, "quanta_with_the_chemical_potential_shifted_by_eV": {"-0.2": 15.6, "-0.1": 15.8, "+0.1": 15.8, "+0.2": 16.1}, "conductivity_over_the_bulk's_if_all_states_had_one_lifetime": 0.966}}, "density_of_states_at_the_chemical_potential_per_eV_and_atom_of_the_conductor": 0.271, "the_bulk's_density_of_states": 0.258, "work_function_eV": 4.41, "excess_energy_eV_per_atom": 0.139, "excess_energy_per_nominal_surface_J_m2": 0.91}, "PBEsol": {"lengths_scaled_by": 0.9872, "ballistic_conductance_along": {"[10-1]": {"in_quanta_of_2e2_over_h_per_nm_of_width": 16.8, "per_area_of_the_cross_section_per_fOhm_m2": 0.926, "the_bulk's_per_fOhm_m2": 0.925, "over_the_bulk's": 1.0, "quanta_with_the_chemical_potential_shifted_by_eV": {"-0.2": 16.5, "-0.1": 16.6, "+0.1": 17.1, "+0.2": 17.4}, "conductivity_over_the_bulk's_if_all_states_had_one_lifetime": 0.957}, "[1-21]": {"in_quanta_of_2e2_over_h_per_nm_of_width": 15.7, "per_area_of_the_cross_section_per_fOhm_m2": 0.865, "the_bulk's_per_fOhm_m2": 0.886, "over_the_bulk's": 0.976, "quanta_with_the_chemical_potential_shifted_by_eV": {"-0.2": 15.4, "-0.1": 15.5, "+0.1": 16.0, "+0.2": 16.3}, "conductivity_over_the_bulk's_if_all_states_had_one_lifetime": 0.957}}, "density_of_states_at_the_chemical_potential_per_eV_and_atom_of_the_conductor": 0.275, "the_bulk's_density_of_states": 0.262, "work_function_eV": 4.58, "excess_energy_eV_per_atom": 0.149, "excess_energy_per_nominal_surface_J_m2": 1.01}, "RPBE": {"lengths_scaled_by": 1.0253, "ballistic_conductance_along": {"[10-1]": {"in_quanta_of_2e2_over_h_per_nm_of_width": 16.5, "per_area_of_the_cross_section_per_fOhm_m2": 0.879, "the_bulk's_per_fOhm_m2": 0.867, "over_the_bulk's": 1.01, "quanta_with_the_chemical_potential_shifted_by_eV": {"-0.2": 15.8, "-0.1": 16.3, "+0.1": 16.5, "+0.2": 16.6}, "conductivity_over_the_bulk's_if_all_states_had_one_lifetime": 0.977}, "[1-21]": {"in_quanta_of_2e2_over_h_per_nm_of_width": 15.7, "per_area_of_the_cross_section_per_fOhm_m2": 0.833, "the_bulk's_per_fOhm_m2": 0.829, "over_the_bulk's": 1.0, "quanta_with_the_chemical_potential_shifted_by_eV": {"-0.2": 15.1, "-0.1": 15.5, "+0.1": 15.6, "+0.2": 15.7}, "conductivity_over_the_bulk's_if_all_states_had_one_lifetime": 0.977}}, "density_of_states_at_the_chemical_potential_per_eV_and_atom_of_the_conductor": 0.304, "the_bulk's_density_of_states": 0.284, "work_function_eV": 4.22, "excess_energy_eV_per_atom": 0.088, "excess_energy_per_nominal_surface_J_m2": 0.55}, "PBEsol+SOC": {"lengths_scaled_by": 0.9872, "ballistic_conductance_along": {"[10-1]": {"in_quanta_of_2e2_over_h_per_nm_of_width": 16.8, "per_area_of_the_cross_section_per_fOhm_m2": 0.926, "the_bulk's_per_fOhm_m2": 0.925, "over_the_bulk's": 1.0, "quanta_with_the_chemical_potential_shifted_by_eV": {"-0.2": 16.5, "-0.1": 16.6, "+0.1": 17.1, "+0.2": 17.4}, "conductivity_over_the_bulk's_if_all_states_had_one_lifetime": 0.957}, "[1-21]": {"in_quanta_of_2e2_over_h_per_nm_of_width": 15.7, "per_area_of_the_cross_section_per_fOhm_m2": 0.865, "the_bulk's_per_fOhm_m2": 0.885, "over_the_bulk's": 0.976, "quanta_with_the_chemical_potential_shifted_by_eV": {"-0.2": 15.4, "-0.1": 15.5, "+0.1": 16.0, "+0.2": 16.3}, "conductivity_over_the_bulk's_if_all_states_had_one_lifetime": 0.957}}, "density_of_states_at_the_chemical_potential_per_eV_and_atom_of_the_conductor": 0.277, "the_bulk's_density_of_states": 0.263}}, "agreement_on_the_conductance_per_area": {"[10-1]": {"range_across_methods_as_percent_of_their_mean": 5, "it_is": "within 3% of the bulk's in at least one method"}, "[1-21]": {"range_across_methods_as_percent_of_their_mean": 4, "it_is": "within 3% of the bulk's in at least one method"}}, "inside_the_film": {"about": "In r²SCAN. The shares of the conductance along [10-1] weigh each state by its projections on the atoms' spheres, which favour d orbitals.", "layers": 6, "spacings_of_the_top_layers_in_the_bulk_and_here_A": [[2.37, 2.355], [2.37, 2.353], [2.37, 2.35]], "percent_of_the_conductance_by_layer_from_the_top": [["Ag", 16.8], ["Ag", 16.5], ["Ag", 16.7], ["Ag", 16.7], ["Ag", 16.5], ["Ag", 16.8]]}, "structure_in_r²SCAN": {"repeat_A": [[2.9027, 0.0, 0.0], [1.4514, 2.5138, 0.0]], "currents'_directions": {"[10-1]": [1.0, 0.0, 0.0], "[1-21]": [0.0, -1.0, 0.0]}, "atoms_A": [["Ag", 2.903, 1.676, 7.567], ["Ag", 1.451, 0.838, 9.922], ["Ag", 0.0, 0.0, 12.275], ["Ag", 2.903, 1.676, 14.625], ["Ag", 1.451, 0.838, 16.978], ["Ag", 0.0, 0.0, 19.333]]}, "run_times": ["r²SCAN relaxation of a bulk crystal, in VASP (1 atoms): 16 s on 16 vCPUs (Intel Xeon).", "r²SCAN bands of a bulk crystal, in VASP (1 atoms): 154 s on 16 vCPUs (AMD EPYC).", "PBEsol relaxation of a bulk crystal, in VASP, 2 runs (1 atoms): 5 to 8 s each on 16 vCPUs (Intel Xeon).", "PBEsol bands of a bulk crystal, in VASP (1 atoms): 69 s on 16 vCPUs (AMD EPYC).", "RPBE relaxation of a bulk crystal, in VASP, 2 runs (1 atoms): 6 to 12 s each on 16 vCPUs (Intel Xeon).", "RPBE bands of a bulk crystal, in VASP (1 atoms): 113 s on 16 vCPUs (Intel Xeon).", "PBEsol bands with spin–orbit coupling of a bulk crystal, in VASP (1 atoms): 325 s on 16 vCPUs (Intel Xeon).", "PBEsol relaxation of a film, in VASP, 2 runs (6 atoms): 64 to 195 s each on 16 vCPUs (Intel Xeon).", "r²SCAN relaxation of a film, in VASP (6 atoms): 159 s on 16 vCPUs (AMD EPYC).", "r²SCAN single point of a film, in VASP, 2 runs (6 atoms): 122 to 150 s each on 16 vCPUs (AMD EPYC, Intel Xeon).", "r²SCAN bands of a film, in VASP (6 atoms): 1,833 s on 16 vCPUs (Intel Xeon).", "r²SCAN single point of a bulk crystal, in VASP (1 atoms): 225 s on 16 vCPUs (Intel Xeon).", "PBEsol bands of a film, in VASP (6 atoms): 766 s on 16 vCPUs (Intel Xeon).", "PBEsol single point of a bulk crystal, in VASP (1 atoms): 108 s on 16 vCPUs (AMD EPYC).", "RPBE bands of a film, in VASP (6 atoms): 857 s on 16 vCPUs (AMD EPYC).", "RPBE single point of a bulk crystal, in VASP (1 atoms): 124 s on 16 vCPUs (AMD EPYC).", "PBEsol bands with spin–orbit coupling of a film, in VASP (6 atoms): 3,556 s on 16 vCPUs (AMD EPYC)."]}